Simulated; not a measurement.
{"step": "cyclo[CH2CH2CHCHCH]* → CpH* + H*", "abbreviations": {"CpH": "cyclopentadiene, C5H6"}, "face": "Al₃Ti(110)", "about": "Part of a network of reactions for the thermal atomic layer deposition of Al3Ti on itself. The slab was cut from the crystal at rev-vdW-DF2's lattice (a = 3.833, c = 8.610 Å), and is 8.1 Å thick, with its lowest 57% of atoms held and Al outermost. In rev-vdW-DF2 it had the lowest surface energy of 23 endings of 9 low-index faces that aren't polar, each in its smallest cell, at chemical potentials midway between those of the film's equilibria with its two neighbouring solids. In rev-vdW-DF2's tests of this slab with Cl, CO and an adatom, a finer k-mesh than the energies' moved an energy of adsorption by up to 0.03 eV (1.9%), a wider cell (where the site was the same) by 0.007 eV (0.5%), and more held layers by 0.07 eV (4.5%), where the percentages are of those energies' mean size.", "method": "Plane-wave PAW DFT in our DFT code. rev-vdW-DF2 made the structures and vibrations, from starts that learned potentials proposed, and r²SCAN+rVV10, optB88-vdW and RPBE are single points on those structures. optB88-vdW is close kin to rev-vdW-DF2, so their agreement shows little, and RPBE has no dispersion, so it binds large fragments too weakly. A star marks what is adsorbed. Each fragment is alone in its cell on a clean face, where a film that grows is crowded and rough. Energies are electronic, with no zero-point energy unless they say so. The slab is Al66Ti18, with its lowest 48 atoms held, in a cell of 1.40 nm² by 25 Å, with a dipole correction. Its k-mesh is 2×2 shifted for structures and 3×3 shifted for energies, which are extrapolated from a Gaussian smearing of 0.2 eV. Each energy had a search for lower electronic states. rev-vdW-DF2's also tested for a magnet, and the other methods have spin only where it found one. Wavenumbers are with the slab held still, so by the reduced mass the stretch of a bond to one of its atoms is too low, by up to about half where that atom is much the lighter. Reactants and products are each at their lowest found, and apart, from runs that aren't among those timed here. Atoms count as bonded within 1.22 times the sum of their covalent radii plus 0.1 Å, and hollows of different stacking aren't told apart.", "search": "The learned potential PET-MAD began 18 scans and 40 guesses with the bonds half made, and refined the lowest, which it also tried at 24 other places. Another learned potential climbed from 32 copies of the lowest tops. DFT tried 2 of the lowest paths, and a lower one may exist. Moves between sites and conformers are taken to be faster than the step. One calculator jumped between all these structures, which is the likely cause of any warning on its trajectory's energy.", "known_errors": ["Against 15 barriers of small molecules on Ru, Rh, Ir and NiAl, derived from measurements (three are those of functionals that match molecular beams, one of them RPBE), the mean absolute error was 0.41 eV (46% of the mean size) in rev-vdW-DF2, 0.50 (55%) in r²SCAN+rVV10, 0.35 (39%) in optB88-vdW and 0.16 (18%) in RPBE. On average rev-vdW-DF2 put the 7 from the gas 0.56 eV (77%) too low, the 5 splittings on the surface 0.29 eV (31%) too low and the 3 recombinations 0.28 eV (22%) too high. In rev-vdW-DF2, 29 differences between them of over 0.2 eV (0.87 on average) were 58% off, and 86% had the right sign. So rev-vdW-DF2 missed our pass mark (0.2 eV and 25%, with differences under 50% off and 85% right in sign). RPBE met it. Trends between faces are barely tested. No measured case had a halogen, a precursor or a large ligand, or was on Mo or a silicide.", "A random 162 steps were searched again on PET-MAD alone, about three times as hard and from another seed. In rev-vdW-DF2 its top was over 0.1 eV lower (about 14% of a typical barrier) in 24, and that much higher in 11. Only 10 of the lower ones were converged saddles that lead to the products, and those were at most 0.5 eV lower.", "As a test of the program alone, VASP made r²SCAN+rVV10 single points on the same structures for 1099 steps of smaller fragments without spin. Its barriers differed from our DFT code's by a mean 0.004 eV (0.6% of their mean size), and by at most 0.03."], "outcome": "The top is a saddle that was converged on DFT's forces, with a negative curvature along its mode. DFT relaxations from its two sides gave the structures before and after it. Those could stop at 0.05 eV/Å, so either may be a shelf and no true minimum.", "top_above_the_reactants_eV": {"rev-vdW-DF2": 0.98, "r²SCAN+rVV10": 1.03, "optB88-vdW": 1.05, "RPBE": 1.15, "range": "0.17 eV, 16% of their mean size (0.07 eV without RPBE)"}, "reaction_energy_eV": {"rev-vdW-DF2": 0.37, "r²SCAN+rVV10": 0.41, "optB88-vdW": 0.38, "RPBE": 0.51, "range": "0.14 eV, 34% of their mean size (0.04 eV without RPBE)", "signs": "agree"}, "rates": {"about": "By transition-state theory, at kT/h over the highest in free energy of the top and the two sides, with no tunnelling, diffusion or count of equivalent paths. Where two fragments meet, a constant is per site, and is to be multiplied by both coverages. The adsorbate's atoms vibrate harmonically on a rigid slab, with imaginary modes and those under 50 cm⁻¹ raised to that, which understates the entropy of what is loosely bound.", "°C": [200, 300, 400], "forward": {"rev-vdW-DF2_zero_point_change_to_the_top_eV": -0.19, "rev-vdW-DF2_prefactor_over_the_top_at_300_°C_per_s": "7.0e+12", "log10_rate_constant_per_s": {"rev-vdW-DF2": [4.4, 5.9, 7.0], "r²SCAN+rVV10": [3.8, 5.4, 6.6], "optB88-vdW": [3.6, 5.3, 6.5], "RPBE": [2.5, 4.4, 5.7], "range": [1.9, 1.5, 1.3], "range_without_RPBE": [0.8, 0.6, 0.5]}}, "backward": {"rev-vdW-DF2_zero_point_change_to_the_top_eV": -0.05, "rev-vdW-DF2_prefactor_over_the_top_at_300_°C_per_s": "1.3e+13", "log10_rate_constant_per_s": {"rev-vdW-DF2": [7.1, 8.2, 9.0], "r²SCAN+rVV10": [6.9, 8.1, 8.9], "optB88-vdW": [6.5, 7.7, 8.6], "RPBE": [6.8, 7.9, 8.7], "range": [0.6, 0.5, 0.4], "range_without_RPBE": [0.6, 0.5, 0.4]}}}, "in_rev-vdW-DF2": {"apart": {"cyclo[CH2CH2CHCHCH]*": "C to 1 Al (×2)", "CpH*": "C to 1 Al (×2)", "H*": "H to 2 Al and 1 Ti"}, "along_the_path": {"before": {"eV_against_the_top_on_the_structures_mesh": -1.01, "parting_C5–H7_Å": 1.1, "bonded": "C to 1 Al (×2)"}, "top": {"eV_against_the_top_on_the_structures_mesh": 0.0, "parting_C5–H7_Å": 1.71, "bonded": "H to 1 Ti; C to 1 Al"}, "after": {"eV_against_the_top_on_the_structures_mesh": -0.39, "parting_C5–H7_Å": 2.74, "bonded": "H to 2 Al and 1 Ti; C to 1 Al"}}, "at_the_top": {"bonds_to_the_slab_Å": {"H7–Ti(s)": [2.0], "C11–Al(s)": [2.17]}, "own_bonds_Å": {"C1–C3": 1.4, "C3–C5": 1.42, "C5–C8": 1.5, "C1–C11": 1.44, "C8–C11": 1.53}, "bader_charge_e": -0.96, "bader_charges_e": {"C1": -0.1, "C3": -0.15, "C5": -0.05, "C8": 0.04, "C11": -0.43}, "work_function_eV": {"clean": 4.3, "with_it": 3.9}, "d_band_centre_of_the_bonded_atoms_when_clean_eV": 1.23, "largest_move_of_a_slab_atom_Å": 0.14, "wavenumbers_cm-1": "889i 58 72 87 156 214 237 443 549 679 713 754 770 802 859 878 891 937 941 1028 1029 1065 1078 1139 1216 1242 1311 1382 1396 1418 2840 2949 3064 3097 3111 3123", "structure_Å": "C1 0.00 0.00 2.41; H2 -0.30 1.05 2.43; C3 -0.87 -1.10 2.50; H4 -1.96 -1.05 2.60; C5 -0.10 -2.28 2.37; H6 -0.50 -3.29 2.46; H7 0.22 -2.08 0.70; C8 1.33 -1.93 2.68; H9 1.49 -2.02 3.78; H10 2.08 -2.58 2.19; C11 1.36 -0.45 2.29; H12 2.17 0.20 2.63; Ti(s) 0.16 -2.70 -1.20; Al(s) 1.55 -0.52 0.13"}}, "run_times": ["a search for a fragment's poses with the learned potential PET-MAD (96 atoms): 540 s on 16 vCPUs (AMD EPYC).", "a search for a step's saddles with the learned potential PET-MAD (96 atoms): 751 s on 16 vCPUs (AMD EPYC).", "rev-vdW-DF2 search for a saddle and its ends in our DFT code, with the learned potential PET-MAD choosing the steps, 2 runs (96 atoms): 465 to 1,010 s each on 16 vCPUs (AMD EPYC, Intel Xeon).", "rev-vdW-DF2 relaxation of a slab in our DFT code (84 atoms): 22 s on 16 vCPUs (AMD EPYC).", "rev-vdW-DF2 single point on a slab in our DFT code, with a search for lower electronic states, 3 runs (84 to 96 atoms): 16 to 446 s each on 16 vCPUs (AMD EPYC, Intel Xeon).", "r²SCAN+rVV10 single point on a slab in our DFT code, with a search for lower electronic states, 2 runs (84 to 96 atoms): 87 to 98 s each on 16 vCPUs (AMD EPYC).", "optB88-vdW single point on a slab in our DFT code, with a search for lower electronic states, 2 runs (84 to 96 atoms): 23 to 119 s each on 16 vCPUs (AMD EPYC, Intel Xeon).", "RPBE single point on a slab in our DFT code, with a search for lower electronic states, 2 runs (84 to 96 atoms): 21 to 24 s each on 16 vCPUs (AMD EPYC).", "searches for saddles and their ends with a learned potential, and not DFT (96 atoms): 18 s on one shared H100.", "rev-vdW-DF2 force constants of an adsorbate by finite differences in our DFT code, 2 runs (96 atoms): 432 to 502 s each on 16 vCPUs (AMD EPYC)."]}